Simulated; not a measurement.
{"material": "amorphous SiZrO₄ on GaSb", "family": "amorphous insulators on silicon, germanium and other cubic channels", "design": {"channel": "GaSb", "host": "Si", "guest": "Zr", "share": 0.5, "nitrogen": 0}, "what": "one cell of amorphous SiZrO₄", "formula": "Zr18O72Si18", "method": "Quenched from the melt with the learned potential PET-MAD, which also gave the vibrations, and relaxed with its cell in r²SCAN (our DFT code). The gap with vibrations is from one snapshot, so its difference from the gap at rest is noisy. A gap is at Γ. It passes over one filled level for every 20 anions, and up to as many empty ones that are spread over fewer than ten atoms. The optical permittivity is from r²SCAN in VASP.", "check_against_measurements": {"summary": "This method failed its check, against internal photoemission from one group on 12 channels and photoemission from seven groups on silicon. Between channels, a change in the insulator's conduction edge over the channel's valence edge was 0.68 eV off (root mean square), where 0.5 was allowed and predicting no change gives 0.70. A change of insulator was 0.69 eV off for electrons, against 0.64, and 0.87 for holes, against 0.92. Without silica, both were about twice as far off as predicting no change. Against internal photoemission, the conduction edges of insulators other than silica lay 0.5 eV too low on silicon, on average, and 0.5 eV too high on germanium. Barriers for holes were 0.7 eV too high on average, and Al₂O₃'s and HfO₂'s on silicon 0.9 to 2.3 eV too high. Nine of the alloy channels weren't compared, SiGe among them. The channel's gap, which the barrier for electrons subtracts, is unchecked, as are the density, the permittivity and the bonds.", "properties": {}}, "caveats": ["By our own rule, a cell is partly crystallised if its cations' strongest Bragg peak is over half a perfect crystal's. Glassy ones have 0.15 to 0.4 of it, and some lie between.", "The hybrid's gaps of these glasses can miss those of real films by about 2 eV either way. Silica's is 9.9 eV against a measured 8.9 (Afanas'ev and Stesmans, 2000)."], "quench_ps": 13.8, "partly_crystallised": false, "density_g_cm3": 3.43, "optical_permittivity_zz": 2.902, "gap_ev": {"r2scan": 4.677, "hse06": 5.825, "dielectric_dependent_pbe0": 7.557, "dielectric_dependent_pbe0_with_vibrations": 7.346}, "cations": {"Si": {"anions_around": 4.0, "median_bond_angstrom": 1.625}, "Zr": {"anions_around": 5.944, "median_bond_angstrom": 2.101}}, "largest_force_left_ev_angstrom": 0.059, "structure_from_learned_potential": {"lattice_angstrom": [[11.76, 0.0, 0.0], [0.0, 11.76, 0.0], [0.0, 0.0, 11.76]], "sites_fractional": [["Zr", 0.514, 0.9166, 0.1074], ["O", 0.0103, 0.8006, 0.3015], ["O", 0.448, 0.0449, 0.9929], ["Zr", 0.1412, 0.3962, 0.6364], ["Si", 0.7538, 0.6556, 0.0074], ["Zr", 0.6295, 0.6244, 0.2739], ["O", 0.6668, 0.6263, 0.1086], ["Zr", 0.3315, 0.808, 0.5839], ["Si", 0.2898, 0.1588, 0.5116], ["O", 0.3986, 0.259, 0.8], ["Si", 0.7623, 0.219, 0.8938], ["O", 0.7691, 0.9556, 0.6976], ["O", 0.8633, 0.1443, 0.8272], ["Si", 0.9889, 0.0343, 0.0421], ["Si", 0.0956, 0.9737, 0.5664], ["Si", 0.4833, 0.0511, 0.6405], ["Zr", 0.4299, 0.3459, 0.6235], ["O", 0.594, 0.6108, 0.475], ["Si", 0.3962, 0.7522, 0.3057], ["O", 0.5216, 0.0589, 0.7737], ["O", 0.118, 0.5523, 0.5831], ["O", 0.825, 0.3104, 0.4254], ["O", 0.348, 0.1392, 0.3905], ["Zr", 0.1621, 0.2283, 0.0986], ["O", 0.0032, 0.4409, 0.3821], ["O", 0.9818, 0.9419, 0.94], ["Si", 0.6429, 0.3651, 0.71], ["O", 0.7629, 0.4311, 0.722], ["O", 0.409, 0.1587, 0.5922], ["O", 0.0608, 0.4394, 0.7978], ["O", 0.8875, 0.3815, 0.1985], ["O", 0.836, 0.512, 0.5138], ["O", 0.4245, 0.9933, 0.2269], ["O", 0.3865, 0.6417, 0.577], ["Zr", 0.9964, 0.2813, 0.8667], ["O", 0.7286, 0.8433, 0.5098], ["O", 0.6472, 0.4573, 0.2792], ["O", 0.3894, 0.8216, 0.4256], ["O", 0.0832, 0.3722, 0.9912], ["Si", 0.4594, 0.576, 0.477], ["O", 0.9153, 0.5953, 0.7324], ["O", 0.1096, 0.3382, 0.2148], ["O", 0.6557, 0.2716, 0.8161], ["O", 0.1672, 0.6822, 0.7781], ["Zr", 0.7516, 0.3259, 0.2782], ["O", 0.8451, 0.3199, 0.9362], ["O", 0.6655, 0.9672, 0.1321], ["O", 0.8667, 0.0598, 0.0959], ["O", 0.8744, 0.6782, 0.0722], ["Si", 0.0039, 0.6405, 0.0886], ["O", 0.2321, 0.8676, 0.9271], ["O", 0.8142, 0.9728, 0.2964], ["Si", 0.9122, 0.4018, 0.4814], ["O", 0.2768, 0.1537, 0.1871], ["O", 0.0871, 0.006, 0.1316], ["Zr", 0.5157, 0.1652, 0.9032], ["O", 0.4806, 0.611, 0.8624], ["O", 0.5319, 0.4443, 0.7262], ["O", 0.219, 0.9756, 0.3161], ["O", 0.5097, 0.7738, 0.2253], ["O", 0.2737, 0.2444, 0.9726], ["O", 0.7632, 0.6949, 0.3488], ["Si", 0.3182, 0.0622, 0.2796], ["O", 0.491, 0.8435, 0.9449], ["O", 0.2812, 0.7614, 0.234], ["O", 0.4376, 0.4431, 0.486], ["O", 0.9851, 0.3462, 0.5845], ["O", 0.2528, 0.2872, 0.544], ["Zr", 0.0956, 0.7817, 0.9008], ["Zr", 0.3674, 0.9293, 0.8493], ["Zr", 0.7558, 0.6568, 0.5266], ["Zr", 0.3346, 0.5939, 0.7845], ["O", 0.3021, 0.4502, 0.6948], ["O", 0.919, 0.7349, 0.5305], ["Si", 0.0095, 0.4267, 0.2453], ["Zr", 0.577, 0.7396, 0.8259], ["O", 0.6746, 0.1506, 0.974], ["Si", 0.7647, 0.0444, 0.1905], ["O", 0.7095, 0.7627, 0.9334], ["Si", 0.6703, 0.9119, 0.6123], ["O", 0.5992, 0.2887, 0.6057], ["O", 0.0805, 0.7562, 0.0814], ["O", 0.0371, 0.157, 0.988], ["Si", 0.2723, 0.2088, 0.8391], ["O", 0.0434, 0.5943, 0.9605], ["O", 0.3832, 0.9567, 0.6496], ["Si", 0.7908, 0.5579, 0.7723], ["O", 0.0389, 0.0221, 0.6832], ["O", 0.1951, 0.0657, 0.5384], ["O", 0.4294, 0.6194, 0.345], ["O", 0.2499, 0.5187, 0.9168], ["O", 0.1587, 0.8462, 0.5847], ["O", 0.7177, 0.169, 0.2251], ["O", 0.7717, 0.5569, 0.9096], ["Zr", 0.032, 0.6818, 0.6486], ["O", 0.704, 0.647, 0.7087], ["O", 0.1571, 0.2515, 0.7736], ["O", 0.9841, 0.8128, 0.7705], ["Zr", 0.9132, 0.9722, 0.7767], ["Zr", 0.8838, 0.8572, 0.3972], ["Si", 0.1191, 0.4846, 0.9166], ["O", 0.5914, 0.0178, 0.5646], ["O", 0.2804, 0.0734, 0.8249], ["O", 0.9936, 0.9614, 0.4771], ["O", 0.5811, 0.8343, 0.6824], ["O", 0.3723, 0.7736, 0.7561], ["O", 0.0338, 0.5516, 0.1861], ["Zr", 0.1396, 0.8603, 0.2224]]}, "structure_after_r2scan": {"lattice_angstrom": [[11.377, 0.058, 0.161], [0.058, 11.897, 0.107], [0.161, 0.107, 11.804]], "sites_fractional": [["Zr", 0.5199, 0.9139, 0.1069], ["O", 0.0208, 0.8111, 0.2922], ["O", 0.4308, 0.0342, 0.9965], ["Zr", 0.1349, 0.4011, 0.6304], ["Si", 0.7597, 0.6592, 0.0035], ["Zr", 0.6398, 0.63, 0.2734], ["O", 0.6684, 0.6314, 0.1061], ["Zr", 0.3524, 0.8108, 0.5968], ["Si", 0.2902, 0.1597, 0.5081], ["O", 0.3883, 0.2549, 0.7817], ["Si", 0.7421, 0.2175, 0.902], ["O", 0.754, 0.9273, 0.7126], ["O", 0.841, 0.1397, 0.8311], ["Si", 0.9879, 0.0417, 0.0339], ["Si", 0.0975, 0.9714, 0.5716], ["Si", 0.484, 0.0573, 0.6507], ["Zr", 0.4242, 0.3444, 0.616], ["O", 0.5973, 0.6186, 0.4697], ["Si", 0.4027, 0.7608, 0.312], ["O", 0.5188, 0.0665, 0.7828], ["O", 0.117, 0.5549, 0.5733], ["O", 0.8131, 0.3064, 0.4294], ["O", 0.3497, 0.1432, 0.3856], ["Zr", 0.1625, 0.2163, 0.0924], ["O", 0.0044, 0.424, 0.3833], ["O", 0.9716, 0.9403, 0.9475], ["Si", 0.631, 0.3747, 0.7235], ["O", 0.7563, 0.4362, 0.7318], ["O", 0.4121, 0.1583, 0.586], ["O", 0.0588, 0.4402, 0.7974], ["O", 0.88, 0.3776, 0.2038], ["O", 0.8314, 0.5082, 0.5109], ["O", 0.4369, 0.9969, 0.2291], ["O", 0.3923, 0.6403, 0.5857], ["Zr", 0.9837, 0.2845, 0.8626], ["O", 0.7342, 0.8473, 0.5055], ["O", 0.6433, 0.4639, 0.283], ["O", 0.3927, 0.8265, 0.4314], ["O", 0.0863, 0.362, 0.9856], ["Si", 0.4605, 0.5796, 0.4772], ["O", 0.9198, 0.5967, 0.7233], ["O", 0.1059, 0.3228, 0.2088], ["O", 0.6345, 0.2828, 0.8309], ["O", 0.175, 0.6746, 0.7777], ["Zr", 0.7383, 0.3238, 0.2839], ["O", 0.8308, 0.3131, 0.9435], ["O", 0.6748, 0.9669, 0.1277], ["O", 0.8699, 0.0779, 0.1006], ["O", 0.8828, 0.6765, 0.0688], ["Si", 0.0133, 0.6324, 0.0928], ["O", 0.2259, 0.8648, 0.9338], ["O", 0.817, 0.9784, 0.2964], ["Si", 0.9043, 0.3937, 0.4829], ["O", 0.2934, 0.1624, 0.1785], ["O", 0.0978, 0.0257, 0.1175], ["Zr", 0.4857, 0.1701, 0.9151], ["O", 0.5006, 0.6123, 0.8675], ["O", 0.5123, 0.453, 0.7287], ["O", 0.2174, 0.9863, 0.3039], ["O", 0.525, 0.7785, 0.2355], ["O", 0.2855, 0.2343, 0.9621], ["O", 0.7767, 0.6973, 0.3471], ["Si", 0.3251, 0.0693, 0.2742], ["O", 0.4984, 0.8454, 0.9451], ["O", 0.2959, 0.7787, 0.2279], ["O", 0.4419, 0.4476, 0.4827], ["O", 0.9733, 0.3433, 0.5911], ["O", 0.2502, 0.287, 0.5392], ["Zr", 0.097, 0.7677, 0.8998], ["Zr", 0.3645, 0.9294, 0.8575], ["Zr", 0.7641, 0.6577, 0.5243], ["Zr", 0.3578, 0.5806, 0.78], ["O", 0.2953, 0.4482, 0.6866], ["O", 0.9283, 0.7345, 0.5248], ["Si", 0.0081, 0.415, 0.2462], ["Zr", 0.5806, 0.7463, 0.8207], ["O", 0.6477, 0.1545, 0.985], ["Si", 0.7629, 0.05, 0.1928], ["O", 0.7202, 0.7655, 0.9266], ["Si", 0.6659, 0.9054, 0.6092], ["O", 0.6, 0.3003, 0.6165], ["O", 0.0925, 0.7455, 0.0839], ["O", 0.0377, 0.1567, 0.9685], ["Si", 0.2614, 0.2043, 0.828], ["O", 0.0567, 0.585, 0.9658], ["O", 0.3825, 0.962, 0.6627], ["Si", 0.7929, 0.5617, 0.7721], ["O", 0.028, 0.016, 0.6854], ["O", 0.1964, 0.0654, 0.5403], ["O", 0.4205, 0.6267, 0.3505], ["O", 0.2635, 0.5025, 0.907], ["O", 0.1677, 0.8478, 0.5943], ["O", 0.7048, 0.1685, 0.2307], ["O", 0.7807, 0.56, 0.9095], ["Zr", 0.0435, 0.6876, 0.6444], ["O", 0.7046, 0.6502, 0.7068], ["O", 0.1454, 0.2495, 0.766], ["O", 0.9838, 0.8094, 0.7767], ["Zr", 0.9016, 0.9652, 0.7861], ["Zr", 0.8903, 0.8617, 0.3943], ["Si", 0.1267, 0.4748, 0.9129], ["O", 0.5972, 0.0222, 0.5741], ["O", 0.2696, 0.0703, 0.8249], ["O", 0.9994, 0.9581, 0.4783], ["O", 0.5629, 0.8217, 0.6569], ["O", 0.3802, 0.7688, 0.7688], ["O", 0.0353, 0.541, 0.1902], ["Zr", 0.1487, 0.8713, 0.2057]]}, "run_times": ["r²SCAN and HSE06 on the channel's crystal in our DFT code (8 atoms): 64 s on 16 vCPUs (AMD EPYC).", "melt, quench and vibrations of the glass with PET-MAD, 6 runs (108 atoms): 3,154 to 3,234 s each on 4 vCPUs (AMD EPYC).", "r²SCAN relaxation of the glass in our DFT code, 6 runs (108 atoms): 109 to 678 s each on 16 vCPUs (AMD EPYC, Intel Xeon).", "levels of the glass in our DFT code, once with HSE06 and twice with dielectric-dependent PBE0, 6 runs (108 atoms): 219 to 726 s each on 16 vCPUs (AMD EPYC, Intel Xeon).", "melt and quench of the insulator on the channel with PET-MAD, 10 runs (262 atoms): 1,162 to 1,742 s each on 16 vCPUs (AMD EPYC).", "r²SCAN relaxation of the stack in our DFT code, 10 runs (262 atoms): 346 to 1,189 s each on 16 vCPUs (AMD EPYC, Intel Xeon)."]}